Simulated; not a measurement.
{"formula": "Y2SiO5", "space_group": "C2/c", "property": "electronic permittivity and Born charges", "method": {"name": "HSE06 perturbation theory, with the ions held, on the structure from r²SCAN", "program": "dft", "known_error": "In our tests of HSE06 on 19 crystals without moments, the electronic permittivity was typically 2% from the measured one, and at worst 35% too low."}, "notes": ["The indices and the reflectance, at normal incidence, hold well below the gap and above the vibrations, and the polarisability is by Clausius and Mossotti's relation. A single permittivity is a mean over directions, and the single index and the reflectance follow from the mean electronic permittivity. The principal indices are listed lowest first, and the birefringence is their spread.", "Tensors have x along a and y in the plane of a and b, and a Born tensor is that of the atom at its site's listed position, with a row for each direction of the field. An element's sites are numbered in the structure's order.", "The structure's stability wasn't tested in HSE06.", "The remaining notes are on the crystal's structure and ground state.", "The gap in r²SCAN is typically 20 to 30% too narrow, by our tests."], "values": {"electronic_permittivity": 3.16, "refractive_index": 1.78, "principal_refractive_indices": [1.771, 1.772, 1.794], "birefringence": 0.023, "reflectance_below_the_gap": 0.079, "electronic_polarisability_Å3_per_formula_unit": 10.7, "electronic_permittivity_tensor": [[3.14, 0, -0.02], [0, 3.14, 0], [-0.02, 0, 3.21]], "born_charges_e": [{"site": "Y1", "mean": 3.68, "tensor": [[3.37, -0.09, -0.2], [-0.1, 3.75, -0.03], [-0.23, -0.03, 3.92]]}, {"site": "Y2", "mean": 3.71, "tensor": [[3.77, 0.4, -0.04], [0.38, 3.58, 0.11], [0.09, 0.09, 3.79]]}, {"site": "Si", "mean": 3.22, "tensor": [[3.42, 0.11, 0.28], [0.06, 3.15, 0.12], [0.15, 0.02, 3.08]]}, {"site": "O1", "mean": -2.35, "tensor": [[-2.71, 0.19, 0.41], [0.25, -2.03, 0.01], [0.41, 0.08, -2.32]]}, {"site": "O2", "mean": -2.04, "tensor": [[-1.45, -0.24, -0.35], [-0.25, -2.28, 0.36], [-0.36, 0.28, -2.39]]}, {"site": "O3", "mean": -2.1, "tensor": [[-2.01, -0.43, 0.18], [-0.43, -2.48, 0.11], [0.2, 0.13, -1.8]]}, {"site": "O4", "mean": -2.06, "tensor": [[-2.92, 0.27, -0.01], [0.29, -1.37, 0.16], [-0.05, 0.16, -1.9]]}, {"site": "O5", "mean": -2.06, "tensor": [[-1.49, -0.2, -0.26], [-0.18, -2.32, 0.28], [-0.2, 0.28, -2.37]]}]}, "measured": ["Measured: electronic permittivity 3.11 (least principal value, infrared generalized ellipsometry).", "Measured: electronic permittivity 3.12 (middle principal value, infrared generalized ellipsometry).", "Measured: refractive index 1.8 (monoclinic C, single crystal).", "Measured: refractive index 1.8 (at 420 nm, at emission peak wavelength)."], "structure": {"cell": {"a": 14.434, "b": 6.736, "c": 10.424, "beta": 122.21}, "sites": [["Y", "8f", 0.0366, 0.2446, 0.4652], ["Y", "8f", 0.1415, 0.1237, 0.8351], ["Si", "8f", 0.1814, 0.4094, 0.3076], ["O", "8f", 0.0179, 0.0955, 0.8976], ["O", "8f", 0.0896, 0.4984, 0.1419], ["O", "8f", 0.1191, 0.2131, 0.3203], ["O", "8f", 0.2037, 0.1465, 0.6752], ["O", "8f", 0.2005, 0.4322, 0.9375]], "relaxed_in": "r²SCAN", "starting_structure": "a measured one from the Crystallography Open Database"}, "ground_state": {"method": "r²SCAN", "program": "dft", "energy_above_hull_meV_per_atom": 0, "magnetic_order": "none"}, "run_times": {"this_property": ["HSE06 single point (32 atoms, 12 k-points): 58 s on 16 vCPUs (AMD EPYC).", "HSE06 DFPT permittivity and Born charges with their ground state (32 atoms, 12 k-points): 8.9 min on 16 vCPUs (AMD EPYC).", "Together these used 2.6 vCPU-hours."]}}